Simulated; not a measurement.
{"formula": "Pb2ZrTiO6", "space_group": "I4mm", "property": "electronic permittivity and Born charges", "method": {"name": "HSE06 perturbation theory, with the ions held, on the structure from r²SCAN", "program": "dft", "known_error": "In our tests of HSE06 on 19 crystals without moments, the electronic permittivity was typically 2% from the measured one, and at worst 35% too low."}, "notes": ["The indices and the reflectance, at normal incidence, hold well below the gap and above the vibrations, and the polarisability is by Clausius and Mossotti's relation. A single permittivity is a mean over directions, and the single index and the reflectance follow from the mean electronic permittivity. The principal indices are listed lowest first, and the birefringence is their spread.", "Tensors have x along a and y in the plane of a and b, and a Born tensor is that of the atom at its site's listed position, with a row for each direction of the field. An element's sites are numbered in the structure's order.", "The structure's stability wasn't tested in HSE06.", "The values leave out spin–orbit coupling.", "The remaining notes are on the crystal's structure and ground state.", "The gap in r²SCAN is typically 20 to 30% too narrow, by our tests."], "caution": "The crystal's structure or ground state is in some doubt; see the notes after the results.", "values": {"electronic_permittivity": 5.59, "refractive_index": 2.36, "principal_refractive_indices": [2.338, 2.376, 2.376], "birefringence": 0.038, "reflectance_below_the_gap": 0.164, "electronic_polarisability_Å3_per_formula_unit": 19.6, "electronic_permittivity_tensor": [[5.65, 0, 0], [0, 5.65, 0], [0, 0, 5.47]], "born_charges_e": [{"site": "Pb", "mean": 3.55, "tensor": [[3.97, 0, 0], [0, 3.58, 0], [0, 0, 3.12]]}, {"site": "Zr", "mean": 5.75, "tensor": [[5.73, 0, 0], [0, 5.73, 0], [0, 0, 5.78]]}, {"site": "Ti", "mean": 5.61, "tensor": [[5.62, 0, 0], [0, 5.62, 0], [0, 0, 5.61]]}, {"site": "O1", "mean": -2.98, "tensor": [[-2.32, 0, 0], [0, -2.32, 0], [0, 0, -4.32]]}, {"site": "O2", "mean": -2.96, "tensor": [[-2.08, 0, 0], [0, -2.08, 0], [0, 0, -4.72]]}, {"site": "O3", "mean": -3.13, "tensor": [[-3.63, -0.96, 0.03], [-0.96, -3.63, 0.03], [0.04, 0.04, -2.14]]}]}, "measured": ["Measured on PbZr0.5Ti0.5O3 (perovskite, P4mm): electronic permittivity 5.64 (film, spectroscopic ellipsometry).", "Measured on PbZr0.5Ti0.5O3 (alloy, P4mm): refractive index 2.54 (film, ellipsometry at 633 nm)."], "structure": {"cell": {"a": 5.679, "c": 8.428}, "sites": [["Pb", "4b", 0, 0.5, 0], ["Zr", "2a", 0, 0, 0.2235], ["Ti", "2a", 0, 0, 0.7208], ["O", "2a", 0, 0, 0.4527], ["O", "2a", 0, 0, 0.9351], ["O", "8c", 0.2427, 0.2427, 0.6829]], "relaxed_in": "r²SCAN", "starting_structure": "an ordered model of a disordered alloy, made by putting other elements into a structure from the Materials Project or the Crystallography Open Database and relaxing it with the learned potential PET-OMat"}, "ground_state": {"method": "r²SCAN", "program": "dft", "energy_above_hull_meV_per_atom": 31, "magnetic_order": "none"}, "notes_on_the_results": {"notes": ["The remaining notes are on the crystal's structure and ground state.", "Another structure of this formula, one from the Materials Project in space group P4mm, lies 10 meV per atom below the crystal."]}, "run_times": {"this_property": ["HSE06 single point (10 atoms, 16 k-points): 8 s on 16 vCPUs (AMD EPYC).", "HSE06 DFPT permittivity and Born charges with their ground state, 2 runs (10 atoms): 94 s (16 k-points) and 3.2 min (75 k-points) on 16 vCPUs (AMD EPYC).", "Together these used 79 vCPU-minutes."]}}